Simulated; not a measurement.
{"formula": "Na2CrO4", "space_group": "Cmcm", "property": "electric field gradients and quadrupole couplings", "method": {"name": "r²SCAN", "program": "dft", "known_error": "In our tests on 74 crystals, 83 quadrupole couplings of various elements lay typically 10% from the measured ones, and within 25% four times in five, though small ones can be far off."}, "notes": ["The gradients are for atoms at rest. Vzz is the tensor's principal value of largest size. A coupling is the size of eQVzz/h, for the isotope's tabulated quadrupole moment Q (Stone, IAEA, INDC(NDS)-0833, 2021). A site's number counts its element's sites in the structure's order.", "The remaining notes are on the crystal's structure and ground state.", "In a chromate or an alkali metal's vanadate, the gap in r²SCAN can be too wide, as four were by 15 to 23% in our tests."], "caution": "Some of these results are doubtful; see the notes after them.", "values": {"sites": {"Na1": {"Vzz_1e21_V_per_m2": 0.34, "asymmetry": 0.82, "Vzz_axis": "along a", "isotope": "23Na", "quadrupole_coupling_size_MHz": 0.848, "highest_NQR_line_MHz": 0.469}, "Na2": {"Vzz_1e21_V_per_m2": -1.5, "asymmetry": 0.46, "Vzz_axis": "along c", "isotope": "23Na", "quadrupole_coupling_size_MHz": 3.77, "highest_NQR_line_MHz": 1.95}, "Cr": {"Vzz_1e21_V_per_m2": 0.154, "asymmetry": 0.62, "isotope": "53Cr", "quadrupole_coupling_size_MHz": 0.558, "highest_NQR_line_MHz": 0.296}, "O1": {"Vzz_1e21_V_per_m2": 3.07, "asymmetry": 0.3, "isotope": "17O", "quadrupole_coupling_size_MHz": 1.9, "highest_NQR_line_MHz": 0.56}, "O2": {"Vzz_1e21_V_per_m2": 3.41, "asymmetry": 0.48, "isotope": "17O", "quadrupole_coupling_size_MHz": 2.11, "highest_NQR_line_MHz": 0.608}}}, "structure": {"cell": {"a": 5.839, "b": 9.152, "c": 7.085}, "sites": [["Na", "4a", 0, 0, 0], ["Na", "4c", 0, 0.3139, 0.25], ["Cr", "4c", 0, 0.6458, 0.25], ["O", "8f", 0, 0.2506, 0.5629], ["O", "8g", 0.2297, 0.5405, 0.25]], "relaxed_in": "r²SCAN", "starting_structure": "a measured one from the Crystallography Open Database"}, "ground_state": {"method": "r²SCAN", "program": "dft", "energy_above_hull_meV_per_atom": 0, "magnetic_order": "none"}, "notes_on_the_results": {"notes": ["Where the asymmetry is near 1, Vzz's sign and axis say little."]}, "run_times": {"this_property": ["r²SCAN single point with electric field gradients (14 atoms, 192 k-points): 12 s on 4 vCPUs (AMD EPYC)."]}}